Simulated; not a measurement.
{"material": "amorphous Ge₁₅Se₅₀Te₃₅", "nominal_atomic_percent": {"Ge": 15.0, "Se": 50.0, "Te": 35.0}, "how_its_cells_were_made": "A learned potential (a NEP) cooled 6 melts of about 100 atoms (starting temperature 1200 K) at 0.7 K/ps, under 0.3 GPa, and another, PET-MAD, annealed them. VASP, in r²SCAN+rVV10 without spin, then relaxed each glass's atoms and volume at 0 K. The melts were cooled under a load, which was chosen to bring six trial glasses near their measured densities. So fast a quench leaves more disorder than a real glass has, and the composition may really crystallise or unmix.", "cells": 6, "density": {"method": "The volume that VASP's r²SCAN+rVV10 gave after the learned potential's quench.", "known_error": "It was about 4% under the measured density in 32 chalcogenide glasses and films.", "g_per_cm3": 4.8}, "thermal_conductivity": {"method": "Calculated by the harmonic theory of Allen and Feldman, in r²SCAN+rVV10 without spin, by our plane-wave PAW DFT code. That relaxed each cell's atoms again at its volume, to 0.003 eV/Å, and found its force constants by perturbation theory, at 300 eV and Γ. They were interpolated to 4×4×4 wavevectors, with the long-ranged forces of the Born charges. Those forces are left out in cells 1 and 2, where the filled and empty levels at that k-point, which may be a defect's, lie within 0.5 eV, and the levels there are smeared by 0.05 eV. A mode's diffusivity sums its couplings to the others by the heat flux, and we gave that sum's delta function a Gaussian's standard deviation of 0.32 to 0.33 meV, which is four spacings of the lower half of the modes. The modes have Bose–Einstein statistics, and the structure is frozen at every temperature. Anharmonicity, the long free paths of sound waves, any electrons' heat and a film's interfaces are left out.", "known_error": "It usually reads low, and it failed its check on changes. For about 35 chalcogenide glasses and films at room temperature, it gave a median of about 0.75 of the measured value, and 0.6 to 1.15 for eight in ten. Most bulk selenides read about 0.7, as did Ge₂Sb₂Te₅, the best-measured film, while one laboratory's films and two Te-rich glasses mostly read high. It followed the changes among bulk Ge–Ga–Se glasses, but among like tellurides it did worse than assuming none. Other temperatures are unchecked, and many such glasses soften or crystallise below 600 K.", "numerical_tests": "In tests on about ten chalcogenide cells, another k-point moved the value at 300 K by up to 4%, and the recommended 500 eV by about 1% at most. Leaving out the Born charges' forces lowered it by 2 to 6%. VASP's force constants, with our own sum, gave 7% more in one cell. Twice the atoms moved GeSe₂'s by −1 ± 3%.", "cautions": ["Some of these results are doubtful; see the notes after them."], "at_300_k_w_per_m_k": 0.125, "its_standard_error_over_the_cells": 0.002, "by_cell_at_300_k_w_per_m_k": {"1": 0.127, "2": 0.131, "3": 0.124, "4": 0.122, "5": 0.12, "6": 0.125}, "thermal_diffusivity_at_300_k_mm2_per_s": 0.103, "by_temperature_w_per_m_k": {"100 K": 0.117, "150 K": 0.121, "200 K": 0.123, "250 K": 0.124, "300 K": 0.125, "400 K": 0.125, "500 K": 0.126, "600 K": 0.126}, "notes_on_the_results": {"cautions": ["In cells 4 and 6, some interpolated modes away from Γ are imaginary, and are left out.", "Cell 3: It had an imaginary mode of 3.3 cm⁻¹ at Γ, and was pushed along that and relaxed again."]}}, "minimum_thermal_conductivity": {"method": "Cahill and Pohl's formula, for comparison, with the speeds of sound from Voigt's averages of VASP's r²SCAN+rVV10 elastic constants. For those a learned potential proposed how the ions follow a strain.", "known_error": "It reads high. For about 35 chalcogenides, the value at 300 K was a median 1.3 times the measured one, and 1.1 to 2.1 for eight in ten. Such cells' Young's moduli average about 14% under the measured ones, so the speeds are probably a little low.", "longitudinal_and_transverse_speeds_km_per_s": [2.06, 1.1], "at_300_k_w_per_m_k": 0.23, "at_high_temperature_w_per_m_k": 0.23}, "thermodynamics": {"method": "Our harmonic sums over the same r²SCAN+rVV10 modes of our DFT code, at constant volume.", "known_error": "They weren't checked against measurements. They leave out anharmonicity, expansion, the glass transition and the configurational entropy.", "heat_capacity_j_per_g_k": {"100 K": 0.195, "150 K": 0.225, "200 K": 0.24, "250 K": 0.247, "300 K": 0.251, "400 K": 0.256, "500 K": 0.258, "600 K": 0.26}, "vibrational_entropy_at_300_k_j_per_k_and_mole_of_atoms": 45.1, "zero_point_energy_mev_per_atom": 23.4}, "vibrations": {"method": "Our sums over the same harmonic r²SCAN+rVV10 modes and Allen–Feldman diffusivities of our DFT code, with the cells pooled. A participation ratio is 1 where all atoms share a mode's energy equally.", "known_error": "They weren't checked against measurements. In four cells of various glasses, VASP's wavenumbers agreed within about 5 cm⁻¹ (root mean square). So small a cell describes the lowest band poorly, and overstates a localised mode's participation ratio.", "columns": ["per cent of the modes", "their mean diffusivity in mm²/s", "per cent of the conductivity at 300 K", "their mean participation ratio at Γ", "per cent of the infrared intensity at Γ, by the Born charges of cells 3, 4, 5 and 6"], "by_wavenumber_per_cm": {"0 to 20": [3.9, 0.398, 15.8, 0.38, 0.5], "20 to 40": [11.4, 0.243, 27.7, 0.44, 1.9], "40 to 60": [12.8, 0.176, 22.6, 0.42, 3.2], "60 to 80": [12.4, 0.125, 15.4, 0.42, 4.3], "80 to 100": [10.9, 0.086, 9.3, 0.37, 5.3], "100 to 120": [7.4, 0.051, 3.7, 0.28, 6.3], "120 to 140": [3.5, 0.028, 1.0, 0.16, 3.6], "140 to 160": [3.3, 0.014, 0.5, 0.08, 4.5], "160 to 180": [5.1, 0.011, 0.5, 0.08, 5.1], "180 to 200": [6.3, 0.016, 1.0, 0.1, 7.1], "200 to 220": [4.9, 0.011, 0.5, 0.08, 5.8], "220 to 240": [4.0, 0.004, 0.1, 0.05, 5.4], "240 to 260": [3.7, 0.018, 0.6, 0.09, 17.5], "260 to 280": [4.6, 0.019, 0.8, 0.09, 17.1], "280 to 300": [4.0, 0.011, 0.4, 0.09, 7.2], "300 to 320": [1.9, 0.007, 0.1, 0.07, 5.1], "320 to 340": [0.1, 0.0, 0.0, 0.03, 0.2]}}, "dielectric_response": {"method": "Perturbation theory in r²SCAN+rVV10 by our DFT code, on one shifted k-point, with the ions' part from the harmonic modes at Γ. One soft mode can dominate that part in a cell, so these are medians over cells 3, 4, 5 and 6.", "known_error": "These weren't checked against measurements, and defect levels in a quenched cell's gap can inflate them. In 99 chalcogenide cells the electronic constant was a median 6% above that of a method in VASP, and the static one 9%. In cells 3, 4 and 5, the program warned that the k-points may be too few for this response.", "electronic_dielectric_constant": 9.41, "static_dielectric_constant": 15.2, "mean_born_charges_e": {"Ge": 2.54, "Se": -1.1, "Te": 0.49}}, "run_times": ["r²SCAN+rVV10 relaxation, perturbation theory and Allen–Feldman sums in our DFT code, 2 runs (100 atoms): 2,736 to 2,799 s each on 16 vCPUs (AMD EPYC).", "r²SCAN+rVV10 relaxation, perturbation theory with a field and Allen–Feldman sums in our DFT code, 4 runs (100 atoms): 2,658 to 5,290 s each on 16 vCPUs (AMD EPYC)."]}